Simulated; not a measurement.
{"reaction": "SeH(NEt2) → SeH(NHEt) + C2H4", "what": "Loss of an alkene from NEt2 in (diethylamido)hydridoselenium, in the gas", "ligands": {"NEt2": "diethylamido", "NHEt": "ethylamido"}, "about": "Each species is calculated as one uncharged molecule in vacuum, in its lowest form found, whatever its form in a real solid, liquid or vapour. Molecules are chosen to fill series, and some have never been made.", "series": ["Loss of an alkene from NEt2 in MH(NEt2), in the gas", "Loss of an alkene from X in SeHX, in the gas"], "method": {"program": "The DFT code, in Gaussian basis sets, with all electrons and scalar relativity (X2C).", "structures": "Shapes, conformers and spins were searched with the learned potential OrbMol-v2. The lowest few of each spin were then relaxed in PBE0-D3(BJ), which also gave the harmonic vibrations. That used x2c-TZVPPall on C and H, and the energies' basis on other atoms.", "energies": "Single points on those structures, each with a search for lower electronic states, in x2c-TZVPPall (quadruple zeta from K on) with added diffuse functions, and with no counterpoise correction. Open shells are unrestricted, and so is a singlet where that lowers it. Each species has the spin that is lowest in ωB97M-V, which is the main method. ωB97M(2) is a double hybrid.", "CCSD(T)": "On restricted Hartree–Fock orbitals, in x2c-TZVPPall, plus MP2's change on going to x2c-QZVPPall with added diffuse functions. Hf to Hg instead have cc-pwCVTZ-PP and cc-pwCVQZ-PP, with core potentials. The valence is correlated, with any shells just under it, and the rest is frozen. It isn't extrapolated to a complete basis.", "thermal_terms": "An ideal gas at 1 bar, of rigid rotors with PBE0-D3(BJ)'s unscaled harmonic vibrations. The entropy of modes under about 100 cm⁻¹ is damped by Grimme's formula. Only one conformer counts, so entropies and free energies of floppy molecules are rough. All the methods share these terms, and the spin–orbit shift.", "charges_and_bond_orders": "Intrinsic charges and spin populations come from the DFT code's own form of intrinsic atomic orbitals, and bond orders are Wiberg–Mayer indices in similar orbitals.", "spin_orbit_coupling": "Only degenerate radicals' first-order lowering is counted, from their PBE0 orbitals, or for a free atom from the DFT code's built-in PBE atom."}, "check_against_measurements": "This kind of step is unchecked, as the check had no such case. On 16 measured enthalpies of reductive elimination (of H2, CH4, SiH4 or a halogen, mostly from groups 13 and 14), ωB97M-V is off by a mean of 11 kJ/mol (3.7%), and passes the marks that were set beforehand.", "check_of_the_search": "Of 139 random reactions that were searched again, with 2.5 times the effort and other random starts, 0 of 263 species and 2 of 32 saddles came out over 4 kJ/mol lower. The largest fall in a barrier was 41 kJ/mol (13%). The reaction enthalpies moved by a mean of 0.1 kJ/mol (0.04%). That leaves out 1 whose repeat hadn't ended.", "products_less_reactants": {"enthalpy_at_298_K_kJ_per_mol": {"ωB97M-V": 82.0, "PBE0-D3(BJ)": 95.0, "r²SCAN-D4": 86.5, "ωB97M(2)": 85.7, "CCSD(T)": 81.1}, "agreement": "The 5 values agree on its sign. They span 14 kJ/mol, or 17% of ωB97M-V's.", "its_parts_kJ_per_mol": {"ωB97M-V electronic energy": 91.0, "spin–orbit shift": 0.0, "PBE0-D3(BJ) zero-point energy": -12.4, "heating to 298 K": 3.5}, "PBE0-D3(BJ)_entropy_at_298_K_J_per_mol_K": 170, "ωB97M-V_Gibbs_energy_at_1_bar_kJ_per_mol": {"298 K": 31, "500 K": -4, "700 K": -38}, "D3(BJ)_dispersion's_part_of_PBE0's_value_kJ_per_mol": 12.5}, "barrier": {"path": "One step, in the reactant's spin, in which a hydrogen moves from the alkyl group's second carbon to the ligand's donor atom, whose bond to that group breaks. No other mechanism was searched, and one may be faster.", "search": "It's the lowest found in 32 tries with the learned potential OrbMol-v2, refined in PBE0-D3(BJ). Only the potential's own saddle, which lies close by, was followed downhill to both sides.", "check_against_measurements": "This kind of step is unchecked, as the check had no such case. A check on 9 measured activation energies (of β-hydride elimination from alkyls of B, Al and Ga, and of the decay of SiH4, Si2H6 and GeH4) missed its marks, as only 5 gave a saddle in PBE0. With ωB97M-V added for such saddles, 9 of the same cases give one, and ωB97M-V is off by a mean of 10 kJ/mol (6.3%), and most on Si2H6, whose saddle lies under its products. Its changes between like molecules are 83% off, and too few are clear for a verdict.", "from_the_separate_reactants_to_the_saddle_without_tunnelling": {"enthalpy_at_298_K_kJ_per_mol": {"ωB97M-V": 284.0, "PBE0-D3(BJ)": 264.2, "r²SCAN-D4": 245.9, "ωB97M(2)": 281.7, "CCSD(T)": 273.7}, "agreement": "The 5 values agree on its sign. They span 38 kJ/mol, or 13% of ωB97M-V's.", "its_parts_kJ_per_mol": {"ωB97M-V electronic energy": 300.1, "spin–orbit shift": 0.0, "PBE0-D3(BJ) zero-point energy": -16.6, "heating to 298 K": 0.6}, "PBE0-D3(BJ)_entropy_at_298_K_J_per_mol_K": 11, "ωB97M-V_Gibbs_energy_at_1_bar_kJ_per_mol": {"298 K": 281, "500 K": 279, "700 K": 276}, "D3(BJ)_dispersion's_part_of_PBE0's_value_kJ_per_mol": -1.5}, "saddle_in_PBE0-D3(BJ)": {"imaginary_wavenumber_cm⁻¹": 1280, "breaking": [{"bond": "C–H", "length_Å": 1.683, "order": 0.28}, {"bond": "N–C", "length_Å": 1.543, "order": 0.87}], "forming": [{"bond": "N–H", "length_Å": 1.156, "order": 0.57}], "moving_hydrogen's_intrinsic_charge_e": 0.28, "centre's_intrinsic_charge_e": 0.01, "atoms_Å": "Se 0.000 0.000 0.000; H 0.805 1.141 -0.450; C 3.286 -2.117 1.107; C 2.847 -0.794 0.626; N 1.561 -1.254 -0.093; C 1.850 -1.632 -1.504; C 0.769 -2.500 -2.101; H 3.304 -2.261 2.182; H 1.712 -2.222 0.520; H 4.105 -2.598 0.582; H 2.527 -0.094 1.399; H 3.475 -0.275 -0.100; H 1.999 -0.716 -2.078; H 2.797 -2.174 -1.477; H 0.650 -3.418 -1.523; H 1.040 -2.776 -3.122; H -0.189 -1.980 -2.131"}}, "rates": {"method": "Transition-state theory for this one path, with no tunnelling or recrossing. It's capped where the step or its reverse would outrun the collisions of hard spheres 5 Å across. It's the forward rate alone, in the high-pressure limit, so a small molecule at a reactor's pressure can be far slower, and a surface far faster. The rates aren't checked against measurements, and an error of 10 kJ/mol changes one 8-fold at 300 °C. The methods share their entropies, whose error can be tenfold too, and isn't in the spread.", "200 °C": {"log10_of_the_rate_per_s": {"ωB97M-V": -17.8, "PBE0-D3(BJ)": -15.6, "r²SCAN-D4": -13.6, "ωB97M(2)": -17.5, "CCSD(T)": -16.7}, "spread_across_methods_in_powers_of_ten": 4.2, "in_ωB97M-V": {"set_by": "the saddle", "ΔH_kJ_per_mol": 285, "log10_of_the_prefactor_of_exp(−ΔH/RT)_per_s": 13.6}}, "300 °C": {"log10_of_the_rate_per_s": {"ωB97M-V": -12.2, "PBE0-D3(BJ)": -10.4, "r²SCAN-D4": -8.8, "ωB97M(2)": -12.0, "CCSD(T)": -11.3}, "spread_across_methods_in_powers_of_ten": 3.5, "in_ωB97M-V": {"set_by": "the saddle", "ΔH_kJ_per_mol": 285, "log10_of_the_prefactor_of_exp(−ΔH/RT)_per_s": 13.7}}, "400 °C": {"log10_of_the_rate_per_s": {"ωB97M-V": -8.3, "PBE0-D3(BJ)": -6.8, "r²SCAN-D4": -5.4, "ωB97M(2)": -8.1, "CCSD(T)": -7.5}, "spread_across_methods_in_powers_of_ten": 3.0, "in_ωB97M-V": {"set_by": "the saddle", "ΔH_kJ_per_mol": 285, "log10_of_the_prefactor_of_exp(−ΔH/RT)_per_s": 13.8}}}, "species": [{"species": "SeH(NEt2)", "name": "(diethylamido)hydridoselenium", "formula": "C4H11NSe", "spin": "singlet", "starts_relaxed": {"by the learned potential": 36, "by DFT, until clearly higher": 3}, "in_PBE0-D3(BJ)": {"bonds_to_the_centre": [{"ligand": "H", "count": 1, "distances_Å": {"Se–H": 1.487}, "bond_order": 0.94, "relaxed_force_constant_N_per_m": 302, "ligand's_intrinsic_charge_e": 0.02}, {"ligand": "NEt2", "count": 1, "distances_Å": {"Se–N": 1.846}, "bond_order": 0.96, "relaxed_force_constant_N_per_m": 277, "ligand's_intrinsic_charge_e": -0.16}], "angles_degrees": {"H–Se–N": [98]}, "centre's_charge_e": {"intrinsic": 0.14, "Bader": 0.45}, "dipole_moment_D": 1.37, "highest_filled_level_eV": -6.62, "orbital_gap_eV": 6.35, "zero_point_energy_kJ_per_mol": 384.7, "entropy_at_298_K_J_per_mol_K": 378, "strongest_harmonic_infrared_bands_[cm⁻¹,km/mol]": [[1400, 37], [2280, 55], [2954, 115], [3057, 67], [3132, 43]], "atoms_Å": "Se 0.000 0.000 0.000; H 0.119 1.459 -0.263; C 2.892 -0.495 1.387; C 2.770 0.005 -0.035; N 1.608 -0.522 -0.740; C 1.687 -0.293 -2.178; C 0.689 -1.101 -2.974; H 3.817 -0.124 1.833; H 2.058 -0.155 2.002; H 2.909 -1.585 1.407; H 2.782 1.108 -0.054; H 3.645 -0.325 -0.604; H 1.588 0.779 -2.417; H 2.700 -0.584 -2.475; H 0.804 -2.165 -2.761; H 0.849 -0.942 -4.042; H -0.336 -0.815 -2.738"}}, {"species": "SeH(NHEt)", "name": "(ethylamido)hydridoselenium", "formula": "C2H7NSe", "spin": "singlet", "starts_relaxed": {"by the learned potential": 32, "by DFT, until clearly higher": 3}, "in_PBE0-D3(BJ)": {"bonds_to_the_centre": [{"ligand": "H", "count": 1, "distances_Å": {"Se–H": 1.484}, "bond_order": 0.94, "relaxed_force_constant_N_per_m": 308, "ligand's_intrinsic_charge_e": 0.03}, {"ligand": "NHEt", "count": 1, "distances_Å": {"Se–N": 1.837}, "bond_order": 0.98, "relaxed_force_constant_N_per_m": 290, "ligand's_intrinsic_charge_e": -0.17}], "angles_degrees": {"H–Se–N": [100]}, "centre's_charge_e": {"intrinsic": 0.14, "Bader": 0.45}, "dipole_moment_D": 1.74, "highest_filled_level_eV": -6.66, "orbital_gap_eV": 6.15, "zero_point_energy_kJ_per_mol": 238.1, "entropy_at_298_K_J_per_mol_K": 329, "strongest_harmonic_infrared_bands_[cm⁻¹,km/mol]": [[616, 44], [862, 34], [1156, 43], [2302, 62], [2974, 51]], "atoms_Å": "Se 0.000 0.000 0.000; H -0.004 -1.458 0.278; C 1.117 0.864 3.895; C 0.309 0.253 2.769; N 0.900 0.597 1.486; H 2.140 0.478 3.901; H 1.165 1.949 3.791; H 0.669 0.625 4.861; H 0.231 -0.835 2.912; H -0.711 0.644 2.775; H 1.864 0.296 1.434"}}, {"species": "C2H4", "name": "ethylene", "formula": "C2H4", "smiles": "C=C", "spin": "singlet"}], "run_times": ["search over shapes, conformers and spins, with the learned potential OrbMol-v2, 3 runs (6 to 17 atoms): 14 to 119 s each on 4 vCPUs (AMD EPYC).", "PBE0-D3(BJ) relaxations and vibrations, in the DFT code (17 atoms): 185 s on 8 vCPUs (AMD EPYC).", "single points in four functionals, with PBE0's charges and bond orders, in the DFT code, 2 runs (17 atoms): 96 to 234 s each on 8 vCPUs (AMD EPYC).", "PBE0-D3(BJ) relaxations and vibrations, in the DFT code, 2 runs (6 to 11 atoms): 10 to 155 s each on 4 vCPUs (AMD EPYC).", "single points in four functionals, with PBE0's charges and bond orders, in the DFT code, 2 runs (6 to 11 atoms): 17 to 74 s each on 4 vCPUs (AMD EPYC).", "CCSD(T) in a triple-zeta basis, and MP2 in a quadruple-zeta one, in the DFT code, 3 runs (11 to 17 atoms): 39 to 207 s each on 16 vCPUs (AMD EPYC).", "CCSD(T) in a triple-zeta basis, and MP2 in a quadruple-zeta one, in the DFT code (6 atoms): 5 s on 4 vCPUs (AMD EPYC).", "search for the saddle point, with the learned potential OrbMol-v2 (17 atoms): 331 s on 4 vCPUs (AMD EPYC).", "PBE0-D3(BJ) saddle search and vibrations, in the DFT code (17 atoms): 122 s on 8 vCPUs (AMD EPYC)."]}